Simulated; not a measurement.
{"formula": "Sn2S3", "space_group": "Pnma", "property": "relaxed structure and ground state", "method": {"name": "PBE0", "program": "dft", "in_general": "The crystal is relaxed with density functional theory in a plane-wave PAW code, using PBE0, a hybrid functional with a quarter of exact exchange, with spin. DFT starts from a learned potential's guess (PET-MAD or PET-OMat) where that lies near the starting structure, and from the starting structure too where the guess goes far. A few collinear magnetic orders are tried wherever a moment survives, and the relaxation keeps the starting symmetry unless such an order lowers it. All this is at 0 K, for perfectly ordered crystals, without zero-point energy, spin–orbit coupling, a Hubbard U or long-range dispersion forces. Here r²SCAN relaxes each crystal first and searches its magnetic orders. PBE0 then relaxes it again on a coarser k-mesh, and its energy is corrected to the usual mesh by the change that r²SCAN shows between the two. In HSE06, where we tested it, that leaves an error of about 2 meV per atom in an insulator, and up to 20 in a metal. Where both functionals give a crystal no moments and a gap of over 0.15 eV, and r²SCAN shows that the coarser mesh displaces its structure, that is corrected in the same way.", "caveats": ["Here k is in the reciprocal axes of the conventional cell. PBE0 is meant for wide gaps. In our tests, those that it put under 5 eV were 0.5 eV too wide on average, though ZnO's and AgCl's were a little too narrow."]}, "structure": {"cell": {"a": 9.223, "b": 3.742, "c": 14.625}, "sites": [["Sn", "4c", 0.0397, 0.25, 0.1635], ["Sn", "4c", 0.1561, 0.25, 0.5505], ["S", "4c", 0.0214, 0.25, 0.398], ["S", "4c", 0.1718, 0.25, 0.9999], ["S", "4c", 0.2735, 0.25, 0.7053]], "relaxed_in": "PBE0", "starting_structure": "a measured one from the Crystallography Open Database", "before_relaxation": {"space_group": "Pnma", "cell": {"a": 8.878, "b": 3.751, "c": 14.02}, "sites": [["Sn", "4c", 0.0149, 0.25, 0.1694], ["Sn", "4c", 0.1649, 0.25, 0.552], ["S", "4c", 0.0195, 0.25, 0.3936], ["S", "4c", 0.1612, 0.25, 0.9952], ["S", "4c", 0.2863, 0.25, 0.7125]]}}, "values": {"volume_Å3_per_atom": 25.24, "density_g_per_cm3": 4.39, "formation_energy_eV_per_atom": -0.437, "band_gap_eV": 2.26, "least_direct_gap_eV": 2.38, "magnetic_order": "none"}, "measured": ["Measured at an unlisted temperature: a = 8.878 Å, b = 3.751 Å and c = 14.020 Å (Kniep et al., Acta Crystallographica B, 1982; COD 9011236). The relaxed volume is 8.1% larger. In the measured cell, the relaxed fractional coordinates put every atom within 0.24 Å of its measured place."], "notes_on_the_results": {"notes": ["Relaxed Sn₂S₃: space group Pnma, 20 atoms in the primitive cell, 25.24 Å³ per atom, 4.39 g/cm³", "Neighbours: Sn1 has 3 S (2 at 2.62 and 1 at 2.68 Å) [SnS₃ trigonal pyramid]. Sn2 has 6 S at 2.51 to 2.60 Å [SnS₆ octahedron, angles 87 to 94°]. S1 has 3 Sn (1 at 2.55 and 2 at 2.60 Å). S2 has 3 Sn (2 at 2.56 and 1 at 2.68 Å). S3 has 3 Sn (1 at 2.51 and 2 at 2.62 Å). The shortest Sn–Sn distance is 3.74 Å.", "The strongest bonds, judged by their lengths, form chains, and the shortest contact between those is Sn–S at 3.43 Å.", "Formation energy: −0.437 eV per atom, from grey Sn (space group Fd-3m) and orthorhombic S₈ (space group Fddd).", "Magnetism: no moments.", "r²SCAN had relaxed the crystal to 24.89 Å³ per atom.", "Band gap (PBE0): 2.26 eV, indirect, from a point near k = (0.17, 0, 0) to the zone-boundary point k = (0.5, 0, 0.5). The least direct gap is 2.38 eV, at a point near k = (0.2, 0, 0.17). On this structure r²SCAN's gap is 1.15 eV, and its least direct gap is 1.26 eV. Here k is in the reciprocal axes of the conventional cell. PBE0 is meant for wide gaps. In our tests, those that it put under 5 eV were 0.5 eV too wide on average, though ZnO's and AgCl's were a little too narrow."]}, "run_times": {"this_calculation": ["r²SCAN single point, 2 runs (20 atoms): 12 s (12 k-points) and 13 s (20 k-points, spin-polarised) on 4 vCPUs.", "r²SCAN single point (20 atoms, 96 k-points): 21 s on 16 vCPUs (Intel Xeon).", "r²SCAN relaxation, 2 runs (20 atoms): 8 s (20 k-points, 8 steps) and 10 s (84 k-points, 2 steps) on 16 vCPUs.", "PBE0 relaxation (20 atoms, 12 k-points, 8 steps): 77 s on 16 vCPUs (AMD EPYC).", "r²SCAN single point with band energies, 3 runs (20 atoms, 20 k-points): from 10 s to 18 s (both of those: bands at 43 k-points) on 16 vCPUs (Intel Xeon), summing to 43 s.", "PBE0 single point with band energies (20 atoms, 32 k-points, bands at 4 k-points): 26 s on 32 vCPUs (AMD EPYC).", "Together these used 58 vCPU-minutes."]}}